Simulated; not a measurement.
{"formula": "C15H19IN2O2S", "space_group": "P-1", "property": "relaxed structure and formation energy", "method": {"name": "r²SCAN+rVV10", "program": "dft", "known_error": "On molecular and organic crystals with hydrogen in our tests, none with a Hubbard U, it put 14 formation energies 0.1 eV per atom below their measured enthalpies, and made volumes 5% too small, on average. Its competing phases and elements may have used any of our builds. Put on one zero, their energies agreed within 0.13 meV per atom in nine of ten, but about one magnetic run in fifty ended in another state."}, "notes": ["The values with spin–orbit coupling rest on a further run, with no atom moved. All the others leave it out.", "The hull is built from a list of measured and predicted phases of these elements, in the same method. Most of those were relaxed by a learned potential and then loosely by DFT, which in a few left the potential's cell as it was.", "The formation energy leaves out zero-point energy, which matters with so much hydrogen, and in our tests those of compounds rich in N–H bonds lay 0.06 to 0.19 eV per atom below their measured enthalpies.", "The cohesive energy is relative to free atoms, and not to free molecules.", "An organic compound can lie far above the hull and still keep, since its bonds change only over high barriers.", "The groups are judged by their atoms' distances, and leave out bonds to metals.", "A label such as C1 counts that element's sites, in the structure's order.", "The formation energy is relative to graphite, H₂ molecules, O₂ molecules, N₂ molecules, orthorhombic S₈ and solid I₂.", "Our list of phases has no other structure of this formula, so none was compared.", "In a crystal of molecules, the gap in r²SCAN+rVV10 was typically 35 to 45% narrower than by G₀W₀ in our tests.", "With spin–orbit coupling a gap in r²SCAN+rVV10 is usually too narrow, so it needn't be nearer the real one than the gap without."], "values": {"formation_energy_eV_per_atom": -0.173, "energy_above_hull_meV_per_atom": 172, "cohesive_energy_eV_per_atom": 4.67, "band_gap_eV": 2.57, "gap_is_direct": false, "least_direct_gap_eV": 2.6, "density_g_per_cm3": 1.72, "volume_Å3_per_atom": 10.08, "magnetic_order": "none", "formation_energy_with_spin_orbit_eV_per_atom": -0.172, "band_gap_with_spin_orbit_eV": 2.41, "least_direct_gap_with_spin_orbit_eV": 2.42, "covalent_groups_of_non_metals_per_formula_unit": {"C15H19N2O2S": 1}, "dimensions_of_bonding": 0, "is_polar": false, "nearest_neighbours_Å": {"H–N": 1.03, "C–H": 1.08, "C–N": 1.35, "C–C": 1.38, "O–S": 1.43, "H–I": 2.57}, "neighbours": {"C1, C6, C9 and C15": "3 H at 1.09 Å and 1 C at 1.48 to 1.51 Å", "C2, C3, C5, C8 and C10": "1 H at 1.08 to 1.09 Å and 2 C at 1.38 to 1.40 Å (C–C–C 119 to 123°)", "C4, C11 and C14": "3 C at 1.39 to 1.51 Å", "C7": "1 N at 1.36 Å and 2 C at 1.38 and 1.48 Å", "C12": "2 N at 1.35 and 1.37 Å and 1 C at 1.39 Å", "C13": "2 C at 1.42 Å (122° apart) and 1 S at 1.76 Å", "H1, H2, H3, H4, H5, H6, H7, H8, H9, H10, H11, H12, H13, H14, H15, H18 and H19": "1 C at 1.08 to 1.09 Å", "H16 and H17": "1 N at 1.03 Å, facing 1 I at 2.57 to 2.60 Å (N–H···I 155 to 158°)", "O1 and O2": "1 S at 1.43 to 1.44 Å", "N1": "1 H at 1.03 Å and 2 C at 1.35 and 1.36 Å (C–N–C 124°)", "N2": "1 H at 1.03 Å, 1 C at 1.37 Å and 1 S at 1.68 Å (C–N–S 125°)", "S": "2 O at 1.43 and 1.44 Å (119° apart), 1 N at 1.68 Å and 1 C at 1.76 Å", "I": "2 H at 2.57 and 2.60 Å (49° apart)"}, "lowest_mixture_of_other_formulas": [{"formula": "C", "share_of_atoms": 0.331}, {"formula": "CH4", "space_group": "I-43m", "share_of_atoms": 0.219, "formation_energy_eV_per_atom": -0.258, "structure_is_from": "the Materials Project"}, {"formula": "H2O", "space_group": "R-3", "share_of_atoms": 0.15, "formation_energy_eV_per_atom": -1.067, "structure_is_from": "the Materials Project"}, {"formula": "NH4I", "space_group": "P4/nmm", "share_of_atoms": 0.15, "formation_energy_eV_per_atom": -0.499, "structure_is_from": "the Materials Project"}, {"formula": "(NH4)2S", "space_group": "Fm-3m", "share_of_atoms": 0.103, "formation_energy_eV_per_atom": -0.377, "structure_is_from": "OQMD"}, {"formula": "(NH4)2S5", "space_group": "P2_1/c", "share_of_atoms": 0.047, "formation_energy_eV_per_atom": -0.3, "structure_is_from": "the Materials Project"}], "energy_above_that_mixture_meV_per_atom": 172}, "structure": {"cell": {"a": 8.683, "b": 8.993, "c": 11.244, "alpha": 93.91, "beta": 107.99, "gamma": 102.52}, "sites": [["C", "2i", 0.0294, 0.4208, 0.3374], ["C", "2i", 0.0832, 0.8179, 0.9617], ["C", "2i", 0.1124, 0.9111, 0.8732], ["C", "2i", 0.1611, 0.542, 0.4357], ["C", "2i", 0.1625, 0.6971, 0.436], ["C", "2i", 0.1834, 0.6364, 0.1134], ["C", "2i", 0.1995, 0.7388, 0.018], ["C", "2i", 0.2549, 0.9246, 0.8402], ["C", "2i", 0.2704, 0.9758, 0.5125], ["C", "2i", 0.2887, 0.5023, 0.5273], ["C", "2i", 0.2834, 0.8132, 0.5265], ["C", "2i", 0.3699, 0.8434, 0.8975], ["C", "2i", 0.4083, 0.7674, 0.6204], ["C", "2i", 0.4144, 0.6113, 0.6199], ["C", "2i", 0.4523, 0.4451, 0.2888], ["H", "2i", 0.0287, 0.1947, 0.0124], ["H", "2i", -0.0184, 0.6915, 0.6305], ["H", "2i", 0.0228, 0.9751, 0.8299], ["H", "2i", 0.0921, 0.5518, 0.6879], ["H", "2i", 0.0611, 0.4113, 0.2507], ["H", "2i", 0.065, 0.7294, 0.3634], ["H", "2i", 0.0606, 0.6227, 0.1238], ["H", "2i", 0.1746, 0.9749, 0.4228], ["H", "2i", 0.2009, 0.5241, 0.0848], ["H", "2i", 0.2371, 0.0291, 0.5882], ["H", "2i", 0.2821, 1.0023, 0.7763], ["H", "2i", 0.2912, 0.3821, 0.5276], ["H", "2i", 0.2791, 0.6866, 0.2046], ["H", "2i", 0.3285, 0.3892, 0.29], ["H", "2i", 0.3878, 0.0512, 0.5138], ["H", "2i", 0.4014, 0.2078, 0.0685], ["H", "2i", 0.4259, 0.6959, 0.0259], ["H", "2i", 0.4757, 0.5689, 0.314], ["H", "2i", 0.4515, 0.4254, 0.1916], ["O", "2i", 0.2758, 0.1208, 0.2319], ["O", "2i", 0.466, 0.9472, 0.2649], ["N", "2i", 0.3377, 0.7537, 0.9832], ["N", "2i", 0.4821, 0.1514, 0.1239], ["S", "2i", 0.4405, 0.0986, 0.2535], ["I", "2i", 0.2719, 0.3358, 0.8779]], "relaxed_in": "r²SCAN+rVV10", "before_relaxation": {"source": "a measured one from the Crystallography Open Database", "space_group": "P-1", "cell": {"a": 8.662, "b": 9.2, "c": 11.493, "alpha": 95.72, "beta": 107.98, "gamma": 101.27}, "sites": [["C", "2i", 0.029, 0.4326, 0.3292], ["C", "2i", 0.0901, 0.817, 0.9648], ["C", "2i", 0.1141, 0.9058, 0.8774], ["C", "2i", 0.1597, 0.5501, 0.4307], ["C", "2i", 0.1643, 0.7018, 0.4349], ["C", "2i", 0.2006, 0.6465, 0.1135], ["C", "2i", 0.2095, 0.7423, 0.0177], ["C", "2i", 0.2541, 0.9187, 0.8426], ["C", "2i", 0.2727, 0.9746, 0.5185], ["C", "2i", 0.2823, 0.5079, 0.5218], ["C", "2i", 0.2833, 0.813, 0.5283], ["C", "2i", 0.3718, 0.8402, 0.8962], ["C", "2i", 0.4034, 0.7647, 0.6209], ["C", "2i", 0.4053, 0.6115, 0.6175], ["C", "2i", 0.4688, 0.4491, 0.2896], ["H", "2i", 0.0075, 0.1917, 0.0126], ["H", "2i", 0.0262, 0.6441, 0.6338], ["H", "2i", 0.0323, 0.9585, 0.8412], ["H", "2i", 0.0541, 0.52, 0.7214], ["H", "2i", 0.0821, 0.3855, 0.2768], ["H", "2i", 0.0828, 0.7315, 0.3714], ["H", "2i", 0.0929, 0.6382, 0.1266], ["H", "2i", 0.1898, 0.9771, 0.4387], ["H", "2i", 0.2117, 0.5462, 0.0853], ["H", "2i", 0.2392, 0.0159, 0.5863], ["H", "2i", 0.2698, 0.9798, 0.7833], ["H", "2i", 0.2818, 0.4042, 0.5184], ["H", "2i", 0.2915, 0.6922, 0.1915], ["H", "2i", 0.3559, 0.3894, 0.2759], ["H", "2i", 0.3821, 0.035, 0.5241], ["H", "2i", 0.416, 0.208, 0.087], ["H", "2i", 0.417, 0.711, 0.014], ["H", "2i", 0.4775, 0.5542, 0.3216], ["H", "2i", 0.4911, 0.4429, 0.2109], ["O", "2i", 0.2801, 0.1289, 0.2369], ["O", "2i", 0.4699, 0.9577, 0.2592], ["N", "2i", 0.345, 0.7551, 0.9805], ["N", "2i", 0.4812, 0.1572, 0.1276], ["S", "2i", 0.4437, 0.1056, 0.253], ["I", "2i", 0.2667, 0.3272, 0.8856]]}}, "measured": ["Measured at 100 K: a = 8.662 Å, b = 9.200 Å, c = 11.493 Å, α = 95.72°, β = 107.98° and γ = 101.27° (Pan and Englert, Crystal Growth & Design, 2014; COD 4510115). The relaxed volume is 4.2% smaller. In the measured cell, the relaxed fractional coordinates put every atom but H within 0.16 Å of its measured place, and every H within 0.64 Å. A measured place of H is often rough, above all where it was found with X-rays, which hardly see H and put it too near the atom that it is bonded to."], "notes_on_the_results": {"notes": ["DFT reaches this structure both by itself and after a learned potential has taken the relaxation's first steps. No distortion of lower symmetry was looked for, except any that an order of spins or orbitals brings, so the crystal may be unstable against one.", "The strongest bonds, judged by their lengths, form separate C₁₅H₁₉O₂N₂S groups and single I atoms, and the shortest contact between those is H–H at 2.28 Å. That joins two of one kind of part, and not parts of different kinds. Between atoms other than H it is C–O at 3.15 Å.", "No moments survive from a start with parallel spins.", "The band gap is indirect, from the zone-boundary point k = (−0.5, 0.5, 0.5) to Γ. The least direct gap lies at a point near k = (−0.2, 0.29, 0.42). Here k is in the reciprocal axes of the conventional cell."]}, "run_times": {"relaxation_and_ground_state": ["The learned potential PET-MAD, first guess at the structure, which DFT may not use (80 atoms): 44 s on 4 vCPUs (Intel Xeon).", "r²SCAN+rVV10 single point, 3 runs (80 atoms, 12 k-points): from 12 s to 16 s (both of those: spin-polarised) on 16 vCPUs, summing to 40 s.", "r²SCAN+rVV10 relaxation, 4 runs (80 atoms): from 26 s (60 k-points, 2 steps) to 95 s (12 k-points, 17 steps) on 16 vCPUs, summing to 3.1 min.", "r²SCAN+rVV10 single point with band energies, 2 runs (80 atoms, 12 k-points): 48 s (bands at 69 k-points) and 49 s (bands at 68 k-points) on 16 vCPUs (Intel Xeon).", "r²SCAN+rVV10+SOC single point with band energies, 2 runs (80 atoms, 12 k-points): 42 s (with a search for the band edges over many further k-points) and 74 s (bands at 14 k-points) on 16 vCPUs (Intel Xeon).", "Together these used 2.0 vCPU-hours."]}}